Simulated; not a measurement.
{"formula": "SrF2", "space_group": "Pnma", "property": "band gap", "method": {"name": "HSE06, without phonons or spin–orbit coupling, but for the values that name the coupling", "program": "dft"}, "notes": ["The remaining notes are on the crystal's structure and ground state.", "A crystal with this formula and space group has been made, but this one began from another, predicted structure, and needn't have the same arrangement of atoms."], "structure": {"cell": {"a": 6.282, "b": 3.779, "c": 7.42}, "sites": [["Sr", "4c", 0.2482, 0.25, 0.1144], ["F", "4c", 0.357, 0.25, 0.4286], ["F", "4c", 0.474, 0.25, 0.832]], "relaxed_in": "r²SCAN", "starting_structure": "a calculated one from the Materials Project"}, "values": {"band_gap_eV": 9.42, "gap_type": "direct", "valence_top_at": "Γ", "conduction_bottom_at": "Γ", "least_direct_gap_eV": 9.42, "band_gap_with_spin_orbit_eV": 9.4}, "ground_state": {"method": "r²SCAN", "program": "dft", "energy_above_hull_meV_per_atom": 27, "band_gap_eV": 8.15, "magnetic_order": "none"}, "notes_on_the_results": {"notes": ["The gap with spin–orbit coupling is HSE06's, less the 0.02 eV that the coupling takes from the gap in r²SCAN on this structure.", "The remaining notes are on the crystal's structure and ground state.", "The crystal lies 27 meV per atom above another structure of this formula, a measured one (COD 9009043) in space group Fm-3m."], "on_the_method": {"known_error": "In our tests on 19 halides to which it gave over 6 eV, HSE06 was 2 eV narrower than the measured gap on average."}}, "run_times": {"this_property": ["HSE06 single point with band energies (12 atoms, 45 k-points, bands at 7 k-points): 11 s on 16 vCPUs (AMD EPYC).", "r²SCAN+SOC single point with band energies (12 atoms, 48 k-points, with a search for the band edges over many further k-points): 9 s on 16 vCPUs (AMD EPYC).", "Together these used 5.3 vCPU-minutes.", "Of these, the runs added for a study of the band edges with spin–orbit coupling (methods run: r²SCAN+SOC) used 2.4 vCPU-minutes.", "A calculation may also rest on runs that weren't added for it."]}}